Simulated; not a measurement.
{"formula": "SrIr2SnSb", "space_group": "P4/nmm", "property": "relaxed structure and formation energy", "method": {"name": "r²SCAN", "program": "our DFT code", "known_error": "On compounds other than oxides and halides in our tests, it missed measured formation enthalpies by 0.06 eV per atom and volumes by 1.6% on average. Its competing phases and elements may have used any of our builds. Put on one zero, their energies agreed within 0.13 meV per atom in nine of ten, but about one magnetic run in fifty ended in another state."}, "notes": ["A learned potential took the relaxation's first steps, and DFT finished it. No distortion of lower symmetry was looked for, except any that an order of spins or orbitals brings, so the crystal may be unstable against one.", "The values with spin–orbit coupling rest on a further run, with no atom moved. All the others leave it out. In our tests on six compounds, our DFT code and VASP differed by 0.01 eV per atom on average in the coupling's effect on the formation energy.", "The hull is built from a list of measured and predicted phases of these elements, in the same method. Most of those were relaxed by a learned potential and then loosely by DFT, which in a few left the potential's cell as it was.", "In our tests the cohesive energies of 22 transition metals missed by 0.4 eV per atom on average, and a compound carries its elements' errors in proportion.", "The states at the Fermi level are averaged over about 0.1 eV.", "A label such as Ir1 counts that element's sites, in the structure's order.", "The formation energy is relative to fcc Sr (ferromagnetic in r²SCAN, unlike the real metal; the moments lower that metal by about 8 meV per Sr atom), fcc Ir, grey Sn and rhombohedral Sb.", "Our list of phases has no other structure of this formula, so none was compared.", "r²SCAN puts grey tin, the reference for Sn, about 0.1 eV per atom too far below white tin, the metal (against the real difference in Mehl et al., arXiv:2010.07168). So a metal's formation energy can be about 0.1 eV too high for each Sn atom, as our fit to measured intermetallics also finds, with a wide scatter. That changes its energy above the hull only where elemental Sn is a competing phase."], "structure": {"origin_choice": 2, "cell": {"a": 4.441, "c": 11.115}, "sites": [["Sr", "2c", 0.25, 0.25, 0.2495], ["Ir", "2a", 0.75, 0.25, 0], ["Ir", "2c", 0.25, 0.25, 0.6343], ["Sn", "2b", 0.75, 0.25, 0.5], ["Sb", "2c", 0.25, 0.25, 0.8684]], "relaxed_in": "r²SCAN", "before_relaxation": {"source": "a calculated one from the Open Quantum Materials Database", "space_group": "P4/nmm", "origin_choice": 2, "cell": {"a": 4.48, "c": 11.171}, "sites": [["Sr", "2c", 0.25, 0.25, 0.2487], ["Ir", "2a", 0.75, 0.25, 0], ["Ir", "2c", 0.25, 0.25, 0.6345], ["Sn", "2b", 0.75, 0.25, 0.5], ["Sb", "2c", 0.25, 0.25, 0.8687]]}}, "values": {"formation_energy_eV_per_atom": -0.567, "energy_above_hull_meV_per_atom": 17, "cohesive_energy_eV_per_atom": 4.94, "band_gap_eV": 0.0, "states_at_fermi_level_per_eV_per_atom": 0.57, "unenhanced_sommerfeld_coefficient_mJ_per_K2_per_mol_of_atoms": 1.33, "density_g_per_cm3": 10.79, "volume_Å3_per_atom": 21.93, "magnetic_order": "none", "formation_energy_with_spin_orbit_eV_per_atom": -0.547, "band_gap_with_spin_orbit_eV": 0.0, "states_at_fermi_level_with_spin_orbit_per_eV_per_atom": 0.58, "dimensions_of_bonding": 3, "is_polar": false, "nearest_neighbours_Å": {"Ir–Sb": 2.6, "Ir–Sn": 2.68, "Sr–Ir": 3.4}, "neighbours": {"Sr": "8 Ir (4 at 3.40 and 4 at 3.55 Å), 4 Sb at 3.40 Å and 4 Sn at 3.56 Å", "Ir1": "4 Sb at 2.66 Å, 4 Ir at 3.14 Å and 4 Sr at 3.55 Å", "Ir2": "1 Sb at 2.60 Å, 4 Sn at 2.68 Å and 4 Sr at 3.40 Å", "Sn": "4 Ir at 2.68 Å, 4 Sn at 3.14 Å and 4 Sr at 3.56 Å [distorted cuboctahedron]", "Sb": "5 Ir (1 at 2.60 and 4 at 2.66 Å) and 4 Sr at 3.40 Å"}, "lowest_mixture_of_other_formulas": [{"formula": "SrIr4Sn6", "space_group": "I-42m", "share_of_atoms": 0.367, "formation_energy_eV_per_atom": -0.45, "structure_is_from": "OQMD"}, {"formula": "Sr5Sb4", "space_group": "Cmce", "share_of_atoms": 0.3, "formation_energy_eV_per_atom": -1.251, "structure_is_by_analogy": true}, {"formula": "Ir", "share_of_atoms": 0.233}, {"formula": "IrSb2", "space_group": "P2_1/c", "share_of_atoms": 0.1, "formation_energy_eV_per_atom": -0.434, "structure_is_from": "the Materials Project"}], "energy_above_that_mixture_meV_per_atom": 17}, "notes_on_the_results": {"notes": ["No lower state came from starting with parallel or opposed spins."]}, "run_times": {"relaxation_and_ground_state": ["The learned potential PET-MAD, first guess at the structure, which DFT may not use (10 atoms): 12 s on 4 vCPUs (AMD EPYC).", "Our DFT code, r²SCAN single point, 9 runs: from 10 s (10 atoms, 144 k-points, light settings) to 34 s (10 atoms, 144 k-points, spin-polarised, light settings) on 4 vCPUs (AMD EPYC), summing to 2.9 min.", "Our DFT code, r²SCAN single point, 2 runs (20 atoms, 72 k-points, spin-polarised, light settings): 12 to 16 s each on 16 vCPUs (AMD EPYC).", "Our DFT code, r²SCAN relaxation (10 atoms, 196 k-points, 6 steps): 10 s on 16 vCPUs (AMD EPYC).", "Our DFT code, r²SCAN single point with band energies (10 atoms, 196 k-points, bands at 121 k-points): 12 s on 16 vCPUs (AMD EPYC).", "Our DFT code, r²SCAN single point with density of states (10 atoms, 147 k-points, 1,176-point k-mesh for the density of states): 10 s on 16 vCPUs (AMD EPYC).", "Our DFT code, r²SCAN+SOC single point with density of states (10 atoms, 147 k-points, 1,176-point k-mesh for the density of states): 37 s on 16 vCPUs (AMD EPYC).", "Together these used 38 vCPU-minutes."]}}